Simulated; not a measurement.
{"film": "amorphous In–Ga oxide (In:Ga = 1:5)", "defect": "one added H", "method": "Plane-wave PAW DFT in VASP 6.6.1, with the potentials In_d, Ga_d_GW, Zn, O and H, at 450 eV, in a periodic amorphous cell of about 72 metal atoms, made self-consistent at the one k-point (¼, ¼, ¼). Each run begins with a rough one in PBEsol, which in a charged cell gives a BRMIX warning, as it starts from neutral atoms. Every run is a single point at a structure that r²SCAN relaxed in our DFT code, in a cell that a learned potential had quenched. A defect's structure is a minimum from a search about one site. It needn't be the lowest there, nor its charge the stable one. The cell has one defect for about 100 O, and a uniform background cancels any charge. Its O are matched to the perfect film's by the least movement, which also names any vacant site, and a distance from the defect is from the nearest of that site and its H. r²SCAN and LAK are meta-GGAs, and HSE06 is a screened hybrid. A quadrupole coupling, as NMR sees it, is C_Q = eQV_zz/h, where V_zz is the largest principal value in size of the electric field gradient at the nucleus, with the atoms at rest and no spin. η is that tensor's asymmetry, from 0 to 1, and near 1 the sign of C_Q means little. Q is 2.85783 for ²H, −25.58 for ¹⁷O, 772 for ¹¹⁵In, 107 for ⁷¹Ga and 122 for ⁶⁷Zn, in mb (Pyykkö, Mol. Phys. 116, 1328, 2018), the last good to 8%. The cores are frozen, so their polarisation is left out. The atoms described are any H, any hydroxyl's O, the nearest metal to any H on metal and, where electrons are trapped, the nearby metal or pair of metals whose spheres gain most s electrons in r²SCAN. Beside an H, those must also match the metals that hold the electrons in our DFT code. If that leaves no O or no metal, the most changed one is added, which is that within 4 Å whose 1s level the defect moves most, up or down. In, Ga and Zn count as bonded to O within 2.65, 2.35 and 2.5 Å, and to H within 2.45, 2.2 and 2.25, and H to O within 1.3.", "film's_making": "The film is modelled by 8 cubic, periodic and stoichiometric cells of 180 atoms, with no surface and no hydrogen of their own. A learned potential cooled each from a melt, at 10 K/ps from 1,900 to 700 K, at no pressure. r²SCAN relaxed the cells to zero pressure, though a cube keeps a shear stress of about 1 GPa, and aged them: it put a vacancy (neutral, and +2) or a proton at each O, or a hydride beside each metal atom, relaxed, undid that and relaxed again, and kept any form that was over 0.04 eV lower with no O–O or metal–metal bond. A wider search can still find lower ones. A sputtered or ALD film isn't made so, and its structure may differ.", "known_errors": "Against PySCF's r²SCAN with all electrons in 11 small molecules, the gradients at In, Ga and Zn were on average 10 to 12% too small with the usual potentials, and 2 to 4% with semicore ones, which free the next s and p shells. With either they were about 4% too small at O, and 3% too large at H. In four cells of amorphous InGaZnO₄, semicore potentials raised In's by 10%, Ga's by 9% and Zn's by 4%. No value here is corrected for that. In five defects' cells with the usual potentials, a cutoff of 600 eV or four k-points moved an element's in r²SCAN by under 1% on average. No larger cell was tried, and no second code has repeated a film.", "lab_check": "Against seven measured couplings of Zn, Ga and O in crystalline oxides and hydroxides, r²SCAN's median miss was 20%, which misses our bar of 15%, LAK's 20% and HSE06's 18%. r²SCAN's were 20 to 26% too small at three Ga, 43% at the one Zn, and up to 17% too large at three O. With semicore potentials, which we tried afterwards, its median miss was 18%. We found none at In or H, or in a film.", "series": "Quadrupole couplings: added H atoms in amorphous In–Ga oxide (In:Ga = 1:5)", "cell": {"name": "cell 1, site 116", "atoms_with_no_defect": "In12 Ga60 O108", "side_Å": 12.97, "film's_density_g/cm³": 5.5}, "charge": "−1", "hydrogen_is": "H on metal", "atoms_within_4_Å_of_the_defect_or_described_below,_by_their_numbers_in_this_cell,_xyz_in_Å": "H 180: 0.00 0.00 0.00; Ga 42: -0.83 0.05 -1.47; Ga 53: -0.38 1.60 0.80; Ga 31: 1.79 -1.16 -0.73; O 116: 1.37 -1.49 1.11; O 85: -1.02 1.90 -0.94; O 83: -0.98 0.44 2.16; O 153: 0.65 -0.89 -2.15; O 174: -2.46 -0.68 -0.88; O 126: 1.30 1.83 1.54; Ga 28: -0.10 -1.28 2.51; O 95: 2.78 0.41 -0.72; O 154: -1.61 -2.11 1.66; In 8: -2.97 -0.62 1.21; O 160: 0.25 -3.44 -0.44; Ga 59: 3.01 1.55 0.87; O 169: 1.03 2.11 -2.59; O 97: -1.47 -0.24 -3.31; O 164: 1.36 -0.49 3.47; O 175: -1.22 3.07 1.87; Ga 57: 2.74 1.79 -1.94; In 1: 0.73 1.51 3.55; Ga 71: -0.54 3.21 -2.22; Ga 48: 2.80 -1.18 2.55; O 140: 2.85 -2.68 -0.73", "about_this_form": ["This form came from a search for H on metal, which usually isn't the lowest at this charge: in r²SCAN a hydroxyl beside a metal–metal bond is often lower."], "nuclei": [{"nucleus": "²H of atom 180", "is": "an H on metal", "neighbours_(and_how_many_O_each_metal_has)": "Ga at 1.69 Å (4 O), Ga at 1.83 Å (4 O); nearest O at 2.31 and 2.35 Å", "C_Q_MHz": {"r²SCAN": -0.041, "LAK": -0.042, "HSE06": -0.042}, "η": {"r²SCAN": 0.86, "LAK": 0.87, "HSE06": 0.87}}, {"nucleus": "¹⁷O of atom 85", "is": "the most changed O within 4 Å", "neighbours_(and_how_many_O_each_metal_has)": "Ga at 1.87 Å (4 O), Ga at 1.90 Å (5 O), Ga at 1.93 Å (4 O)", "from_the_defect_Å": 2.35, "in_the_perfect_film": "Ga at 1.83 Å (4 O), Ga at 1.85 Å (4 O), Ga at 1.98 Å (5 O)", "moved_from_there_Å": 0.29, "in_the_perfect_film_in_r²SCAN": {"C_Q_MHz": 6.42, "η": 0.27}, "C_Q_MHz": {"r²SCAN": 5.36, "LAK": 5.06, "HSE06": 5.5}, "η": {"r²SCAN": 0.5, "LAK": 0.51, "HSE06": 0.49}}, {"nucleus": "⁷¹Ga of atom 42", "is": "the nearest metal to an H on metal", "neighbours": "O at 1.88, 1.88, 1.93 and 1.97 Å; H at 1.69 Å; nearest metal Ga at 2.79 Å", "from_the_defect_Å": 1.69, "in_the_perfect_film": "O at 1.81, 1.84, 1.85 and 1.89 Å; nearest metal Ga at 2.87 Å", "moved_from_there_Å": 0.17, "in_the_perfect_film_in_r²SCAN": {"C_Q_MHz": 23.6, "η": 0.67}, "C_Q_MHz": {"r²SCAN": 16.5, "LAK": 16.6, "HSE06": 17.1}, "η": {"r²SCAN": 0.3, "LAK": 0.28, "HSE06": 0.3}}], "other_atoms_within_4_Å": {"columns": "the atom (and its neighbours), its distance from the defect in Å, C_Q in MHz in the perfect film in r²SCAN, the same here in r²SCAN, LAK and HSE06, and η here in r²SCAN", "rows": ["Ga 53 (4 O and 1 H, was 4 O) 1.83 -9.1 -18.5 -18.6 -19.4 0.31", "Ga 31 (4 O) 2.25 -15.1 15.7 15.8 16.2 0.92", "O 116 (Ga4) 2.31 -3.24 -3.10 -2.99 -3.20 0.33", "O 83 (In2Ga2, was InGa2) 2.42 3.96 3.07 2.99 3.17 0.82", "O 153 (Ga3) 2.42 6.26 5.28 4.93 5.47 0.61", "O 174 (InGa2) 2.70 5.63 5.26 4.83 5.53 0.42", "O 126 (InGa2) 2.72 6.85 6.42 6.07 6.59 0.15", "Ga 28 (5 O) 2.82 19.6 -19.9 -20.0 -20.5 0.86", "O 95 (Ga3) 2.90 4.73 4.70 4.36 4.88 0.34", "O 154 (In2Ga, was In2Ga2) 3.13 3.26 4.29 4.04 4.47 0.35", "In 8 (6 O) 3.26 -167 -243 -243 -255 0.23", "O 160 (InGa2) 3.47 4.77 4.52 -4.23 4.68 0.98", "Ga 59 (5 O) 3.50 10.6 8.3 8.2 8.5 0.47", "O 169 (InGa2) 3.50 5.57 5.57 5.21 5.77 0.24", "O 97 (Ga4, was Ga3) 3.63 3.06 2.10 1.98 2.21 0.73", "O 164 (InGa2) 3.76 4.77 3.86 3.68 3.97 0.34", "O 175 (Ga3) 3.80 5.57 5.48 5.16 5.62 0.30", "Ga 57 (4 O) 3.81 -19.3 -18.3 -18.2 -19.3 0.20", "In 1 (6 O, was 5 O) 3.92 395 308 302 322 0.87", "Ga 71 (5 O) 3.94 14.9 16.8 16.8 17.3 0.75", "Ga 48 (5 O) 3.97 -17.1 -15.5 -15.6 -16.1 0.32", "O 140 (Ga3) 3.98 5.50 5.46 5.18 5.63 0.59"]}, "run_times": ["r²SCAN ground state, with core levels and field gradients, in VASP, 2 runs (180 to 181 atoms): 590 to 955 s each on 16 vCPUs (AMD EPYC, Intel Xeon).", "LAK ground state, with core levels and field gradients, in VASP (181 atoms): 722 s on 16 vCPUs (AMD EPYC).", "HSE06 ground state, with core levels and field gradients, in VASP (181 atoms): 2,775 s on 16 vCPUs (AMD EPYC)."]}